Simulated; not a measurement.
{"molecule": "BMe2(OSiH3)", "what": "The cross section and rate for the ionisation of dimethyl(siloxy)borane by electrons, with its polarisability, in the gas", "formula": "C2H9BOSi", "ligands": {"Me": "methyl", "OSiH3": "siloxo"}, "about": "Each species is calculated as one molecule in vacuum, in its lowest form found. Molecules are chosen to fill series, and some have never been made.", "series": ["The ions of MMe2(OSiH3), in the gas", "The ions of BMe2X, in the gas"], "method": {"structure": "The lowest form found of the neutral, a singlet, from starts that the learned potential OrbMol-v2 proposed. It was relaxed in ωB97X-D3(BJ), in PySCF.", "cross_section": "The binary-encounter-Bethe (BEB) model of Kim and Rudd (Phys. Rev. A 50, 3954), a formula with no fitted constant, on the binding and kinetic energies of Hartree–Fock orbitals from PySCF 2.15.1. Those are in def2-TZVP. The level with the largest share (98%) of the orbital that ωB97X-D3(BJ)'s ion lacks is moved to ωB97M-V's vertical ionisation energy, as is any that lies above that, and the others keep Hartree–Fock's energies, which are often too deep. The rates depend strongly on those levels, so they're rougher than the peak. It's the total over all the ions that a collision gives, but leaves out excitation followed by autoionisation. Orbitals of like energies are listed together. Atoms beyond Ne have that basis uncontracted, and SBKJC core potentials, after Huo and Kim (Chem. Phys. Lett. 319, 576). Ionisation from those cores is left out.", "on_G₀W₀'s_levels": "The same sum, on ωB97X-D3(BJ)'s orbitals in that basis, with their binding energies from PySCF's G₀W₀ (density-fitted, by analytic continuation), and with no level moved. Each estimates a band of the photoelectron spectrum, without spin–orbit coupling, though beyond about 20 eV a real band often breaks up into satellites. Levels that DFT puts deeper than 40 eV only keep DFT's energies, and are marked so. A level's make-up is Löwdin's, in the free atoms' orbitals.", "dipole_and_polarisability": "ωB97M-V without its VV10 term, in PySCF, with all electrons in x2c-TZVPPall and diffuse functions. The polarisability is the electronic part alone, from the dipole in small static fields."}, "checks_against_measurements": ["On 13 measured peak cross sections of main-group molecules (etchants, CO2 and halides of Si, Ga, Ge and Sn), BEB on Hartree–Fock's levels is off by a mean of 1.54 Å² (20.6%), and it misses the limits that were set beforehand (20% in values, 50% in their differences, and 85% of those with the right sign). Its mean signed error is -9.8%, and its largest is 3.71 Å². Its differences between related molecules are 38% off, and 10 of the 11 that are clearly not zero have the right sign. On those 13, BEB on G₀W₀'s levels is off by 22.7%, and misses the limits too. On 7 more (alcohols, oxides of nitrogen and C2H2), which are too few to judge, the two are off by 12.5% and 20.6%, or 16.1% and 19.5% with a rough value for SiMe4.", "The rates, and the cross sections away from the peak, aren't checked.", "On 240 measured photoelectron bands up to 20 eV, of 50 small closed-shell molecules with no metal (matched in order), G₀W₀ is off by a mean of 0.24 eV (1.6%) and at most 1.0 eV, which passes the limit of 3% that was set beforehand. On 58 measured first bands of closed shells, many with heavy atoms, G₀W₀ is off by a mean of 0.15 eV (1.3%) and at most 0.5 eV, which passes the limit of 3% that was set beforehand. Radicals' aren't checked.", "On 16 measured polarisabilities (of hydrides, halides, three metallocenes and OsO4), ωB97M-V is off by a mean of 0.31 Å³ (3.6%), which passes the limit of 6% that was set beforehand, as do its trends. It had no case like this one, so this counts as unchecked."], "vertical_ionisation_energy_eV": {"ωB97M-V": 10.35, "PBE0-D3(BJ)": 10.06, "r²SCAN-D4": 9.81, "B2GP-PLYP-D3(BJ)": 10.33, "CCSD(T)": 10.54}, "Hartree–Fock_orbitals_[binding_eV,kinetic_eV,electrons]": [[11.6, 40.4, 2, "moved to the ionisation energy"], [12.6, 26.9, 2], [13.0, 20.3, 2], [14.1, 32.2, 4], [14.4, 25.7, 2], [14.6, 31.8, 2], [15.8, 28.0, 2], [15.9, 33.5, 2], [16.3, 36.2, 2], [17.8, 33.3, 2], [21.0, 35.4, 2], [25.1, 33.7, 2], [26.1, 33.5, 2], [36.6, 71.8, 2], [207.3, 296.7, 2], [304.6, 435.8, 4], [559.3, 794.3, 2]], "BEB_cross_section_Å²": {"12 eV": 0.176, "15 eV": 1.02, "20 eV": 3.89, "30 eV": 8.26, "50 eV": 11.9, "70 eV": 12.7, "100 eV": 12.4, "200 eV": 9.81, "500 eV": 5.75, "1000 eV": 3.48}, "its_peak": {"eV": 76, "Å²": 12.7}, "BEB_rate_coefficient_for_Maxwellian_electrons_m³_per_s": {"kT = 2 eV": {"value": 1.6e-16, "with_the_methods'_highest_and_lowest_ionisation_energies": [1.5e-16, 2e-16]}, "kT = 3 eV": {"value": 1.7e-15, "with_the_methods'_highest_and_lowest_ionisation_energies": [1.6e-15, 1.9e-15]}, "kT = 5 eV": {"value": 1.3e-14, "with_the_methods'_highest_and_lowest_ionisation_energies": [1.3e-14, 1.4e-14]}, "kT = 10 eV": {"value": 8e-14, "with_the_methods'_highest_and_lowest_ionisation_energies": [7.9e-14, 8.2e-14]}}, "on_G₀W₀'s_levels": {"G₀W₀_levels_[binding_eV,kinetic_eV,electrons,make-up]": [[10.8, 44.1, 2, "43% C 2p, 29% O 2p"], [12.0, 32.1, 2, "46% H 1s, 32% O 2p"], [12.5, 23.6, 2, "47% H 1s, 23% Si 3p"], [13.3, 32.8, 4, "46% C 2p, 32% H 1s"], [13.7, 30.3, 2, "32% H 1s, 27% C 2p"], [13.8, 27.3, 2, "56% C 2p, 38% H 1s"], [14.9, 27.7, 2, "53% C 2p, 24% H 1s"], [14.9, 30.5, 2, "35% C 2p, 24% O 2p"], [14.9, 34.9, 2, "36% O 2p, 23% C 2p"], [16.4, 34.3, 2, "29% O 2p, 26% H 1s"], [19.2, 32.0, 2, "41% O 2p, 28% Si 3s"], [22.3, 34.5, 2, "49% C 2s, 33% H 1s"], [23.0, 34.3, 2, "48% C 2s, 32% H 1s"], [31.1, 72.2, 2, "71% O 2s"], [186.9, 296.2, 2, "99% B 1s", "DFT's"], [278.7, 435.4, 4, "99% C 1s", "DFT's"], [523.0, 793.8, 2, "100% O 1s", "DFT's"]], "BEB_cross_section_Å²": {"12 eV": 0.118, "15 eV": 1.3, "20 eV": 4.61, "30 eV": 9.36, "50 eV": 13.1, "70 eV": 13.9, "100 eV": 13.5, "200 eV": 10.6, "500 eV": 6.18, "1000 eV": 3.74}, "its_peak": {"eV": 73, "Å²": 13.9}, "BEB_rate_coefficient_for_Maxwellian_electrons_m³_per_s": {"kT = 2 eV": 1.9e-16, "kT = 3 eV": 2e-15, "kT = 5 eV": 1.6e-14, "kT = 10 eV": 9.1e-14}, "agreement": "Its first level, at 10.75 eV, is 4% above ωB97M-V's vertical ionisation energy. Its peak is 9% above that on Hartree–Fock's levels, and its rate at kT = 3 eV is 18% above theirs."}, "in_ωB97M-V": {"dipole_moment_D": 0.69, "mean_polarisability_Å³": 10.4}, "atoms_in_ωB97X-D3(BJ)_Å": "B 0.000 0.000 0.000; C 0.228 -0.911 -1.265; H -0.753 -1.095 -1.741; H 0.622 -1.904 -0.996; H 0.882 -0.451 -2.021; C -0.571 -0.579 1.358; H -1.169 0.142 1.939; H -1.169 -1.492 1.213; H 0.286 -0.865 1.997; Si 0.197 2.553 1.008; O 0.321 1.332 -0.099; H 0.924 2.203 2.256; H 0.802 3.761 0.400; H -1.228 2.819 1.334", "run_times": ["ωB97X-D3(BJ) relaxations of a neutral species, with its vibrations, and its single points in four functionals and with spin–orbit coupling, and its ions at that structure, its Hartree–Fock orbitals and its dipole in small fields, in PySCF (14 atoms): 481 s on 4 vCPUs (AMD EPYC).", "ωB97X-D3(BJ) single points of a neutral and its cation, with the neutral's Hartree–Fock orbitals and G0W0 levels, in PySCF (14 atoms): 40 s on 4 vCPUs (Intel Xeon)."]}